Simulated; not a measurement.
{"formula": "CaLaNiAu", "space_group": "Amm2", "property": "orbital make-up of the electronic states", "method": {"name": "r²SCAN, with Löwdin's projections of the states", "program": "our DFT code", "known_error": "In our tests on 61 crystals, our DFT code and VASP agreed within 0.05 eV on a centre and 1 point on a share nine times in ten, but another choice of orbitals often changes a share by 10 to 60% of itself, and typically moves a centre by 0.1 eV, or by 0.3 for an early metal's d and 0.7 for a metal's p."}, "notes": ["Our DFT code projects the states on free atoms' orbitals, made orthogonal by Löwdin's method, and our own script averages over energy, so counts and shares are approximate.", "A shell's centre is the mean energy of the middle 80% of its filled states, over all its element's atoms, and its marks are the means around their 10% and 90% points. Its count includes its share of the bonds, so a formally empty shell has one too.", "Energies are from the Fermi level, and states are counted down to −12 eV, or −17 for La 5d. A shell may have gaps between its marks, so its centre is a mean and needn't be a level. Weight in a distant band can pull a mark far out, and the centre too.", "Densities of states are of both spins, and are converged to about 5%, except beside narrow peaks and in dips. Those at the Fermi level are averaged over about 0.1 eV, so beside a steep edge they take in its tail.", "The rest of the states lies in shells that aren't named, such as most elements' outer s, or in no orbital, as between the atoms. Most metals' empty p shells aren't projected on, so their neighbours' counts and shares take in part of that weight.", "The empty d shell of Ca is projected on for the shares, and not for the counts.", "The d shells of Ca and La are wide enough to take in part of the neighbours' states, so their weight in the filled states and at the Fermi level can be too high.", "The f shell of La is empty in the free atom, so its count is mixed in from other states, and its weight in the filled states and at the Fermi level depends much on the projection.", "These states are calculated without spin–orbit coupling, which would split Au 5d."], "values": {"filled_shells": {"La 5d": {"electrons_per_atom": 2.4, "centre_eV": -2.0, "lower_mark_eV": -5.1, "upper_mark_eV": -0.2}, "La 4f": {"electrons_per_atom": 0.2, "centre_eV": -1.53, "lower_mark_eV": -4.8, "upper_mark_eV": -0.2}, "Ni 3d": {"electrons_per_atom": 9.0, "centre_eV": -1.53, "lower_mark_eV": -2.1, "upper_mark_eV": -1.2}, "Au 5d": {"electrons_per_atom": 9.7, "centre_eV": -5.1, "lower_mark_eV": -5.4, "upper_mark_eV": -4.5}}, "states_at_the_fermi_level_per_eV_per_atom": 0.75, "mean_states_per_eV_per_atom_in_ranges_from_the_fermi_level": {"−1.5 to 0 eV": 1.12, "−0.3 to 0 eV": 0.68, "0 to 0.3 eV": 0.73, "0 to 1.5 eV": 0.9}, "shares_at_the_fermi_level_percent": {"La 5d": 38, "Ca 3d": 15, "Ni 3d": 12, "La 4f": 4, "Au 5d": 2, "the rest": 30}, "states_at_the_fermi_level_per_eV_per_atom_of_its_element": {"Ca 3d": 0.45, "La 5d": 1.13, "La 4f": 0.11, "Ni 3d": 0.35, "Au 5d": 0.054}}, "structure": {"cell": {"a": 4.223, "b": 4.053, "c": 11.357}, "sites": [["Ca", "2a", 0, 0, 0], ["La", "2b", 0.5, 0, 0.2803], ["Ni", "2a", 0, 0, 0.721], ["Au", "2b", 0.5, 0, 0.5692]], "relaxed_in": "r²SCAN", "starting_structure": "a calculated one from the Alexandria database"}, "ground_state": {"method": "r²SCAN", "program": "our DFT code", "energy_above_hull_meV_per_atom": 58, "magnetic_order": "none"}, "notes_on_the_results": {"notes": ["Within 1.5 eV of the Fermi level the density of states, per eV and atom and averaged over about 0.1 eV, is highest (4.04) at −1.45 eV. It stays above half of that from −1.83 to −1.23 eV, which reaches beyond those 1.5 eV. Within 1.5 eV of the Fermi level it is lowest (0.23) at −1.00 eV."]}, "run_times": {"this_property": ["Our DFT code, r²SCAN single point with density of states, 2 runs (4 atoms, 9×9×9 k-mesh, 4,624-point k-mesh for the density of states): 29 s each on 16 vCPUs (AMD EPYC).", "Of these, the runs added for the analysis of the shells (methods run: r²SCAN) used 7.7 vCPU-minutes.", "Of these, the runs added for the analysis of the Fermi level (methods run: r²SCAN) used 7.7 vCPU-minutes.", "A calculation may also rest on runs that weren't added for it."]}}